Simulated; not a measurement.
{"series": "Ions by the loss of O from MoO(NMe2)ₙ, in the gas", "what_changes": "the number of NMe2 ligands, n", "about": "These values are gathered from the members' own records, and the series may have further members that aren't given here. A pair of members is compared in the methods that have both. The methods disagree on it if two put it in opposite orders, each by more than any stated margin, and it's otherwise too close to tell if one is within that margin. Signs are counted likewise. A percentage is null where the mean size is within the margin. Agreement between methods doesn't show that they're right.", "quantities": [{"quantity": "the threshold at 0 K of dissociative attachment, with the electron on what is lost, in eV", "methods_and_checks": ["A threshold is the least energy that an electron has to bring for the parts at rest, with no barrier or resonance calculated, and a negative one means that the step gives out energy. Single points in PySCF, in a triple-zeta basis with diffuse functions (quadruple zeta for CCSD(T)), on ωB97X-D3(BJ) structures, with a shared spin–orbit shift and, unless the value is vertical, zero-point energy. A member may never have been made. Each ion has the lowest form that any start reached. Other isomers weren't searched for, and may lie lower. Thresholds of attachment aren't checked against measurements."], "members": [{"member": "e⁻ + MoO → Mo + O⁻", "ωB97M-V": 3.7, "PBE0-D3(BJ)": 3.68, "r²SCAN-D4": 3.85, "B2GP-PLYP-D3(BJ)": 4.08, "CCSD(T)": 3.94}, {"member": "e⁻ + MoO(NMe2) → Mo(NMe2) + O⁻", "note": "ωB97M-V is 0.36 eV from CCSD(T) for this value, so the main value is unsure.", "ωB97M-V": 5.08, "PBE0-D3(BJ)": 5.08, "r²SCAN-D4": 5.29, "B2GP-PLYP-D3(BJ)": 5.53, "CCSD(T)": 5.44}, {"member": "e⁻ + MoO(NMe2)2 → Mo(NMe2)2 + O⁻", "ωB97M-V": 5.25, "PBE0-D3(BJ)": 5.05, "r²SCAN-D4": 5.3, "B2GP-PLYP-D3(BJ)": 5.71}], "agreement": {"margin": 0.05, "all methods": {"on_each_member's_sign": {"agree": 3, "disagree": 0}, "on_each_pair's_order": {"agree": 2, "disagree": 0, "too_close_to_tell": 1}}, "PBE0-D3(BJ) against ωB97M-V": {"on_each_member's_sign": {"agree": 3, "disagree": 0}, "on_each_pair's_order": {"agree": 2, "disagree": 0, "too_close_to_tell": 1}, "mean_difference": -0.0733, "mean_absolute_difference_as_percent_of_the_mean_size": 1.6, "mean_absolute_difference_in_changes_between_members_as_percent_of_their_mean_size": 12.9}, "r²SCAN-D4 against ωB97M-V": {"on_each_member's_sign": {"agree": 3, "disagree": 0}, "on_each_pair's_order": {"agree": 2, "disagree": 0, "too_close_to_tell": 1}, "mean_difference": 0.137, "mean_absolute_difference_as_percent_of_the_mean_size": 2.9, "mean_absolute_difference_in_changes_between_members_as_percent_of_their_mean_size": 10.3}, "B2GP-PLYP-D3(BJ) against ωB97M-V": {"on_each_member's_sign": {"agree": 3, "disagree": 0}, "on_each_pair's_order": {"agree": 3, "disagree": 0}, "mean_difference": 0.43, "mean_absolute_difference_as_percent_of_the_mean_size": 9.2, "mean_absolute_difference_in_changes_between_members_as_percent_of_their_mean_size": 5.2}, "CCSD(T) against ωB97M-V": {"on_each_member's_sign": {"agree": 2, "disagree": 0}, "on_each_pair's_order": {"agree": 1, "disagree": 0}, "mean_difference": 0.3, "mean_absolute_difference_as_percent_of_the_mean_size": 6.8, "mean_absolute_difference_in_changes_between_members_as_percent_of_their_mean_size": 8.7}}}, {"quantity": "the threshold at 0 K of dissociative ionisation, in eV", "methods_and_checks": ["A threshold is the least energy that an electron has to bring for the parts at rest, with no barrier or resonance calculated, and a negative one means that the step gives out energy. Single points in PySCF, in a triple-zeta basis with diffuse functions (quadruple zeta for CCSD(T)), on ωB97X-D3(BJ) structures, with a shared spin–orbit shift and, unless the value is vertical, zero-point energy. A member may never have been made. Each ion has the lowest form that any start reached. Other isomers weren't searched for, and may lie lower. The check that follows covers only the members that are marked as within it. On 16 measured thresholds of dissociative ionisation (of halomethanes, three hydrides and three carbonyls), ωB97M-V is off by a mean of 0.25 eV (2.1%), which passes the limit of 3% that was set beforehand, as do its trends."], "members": [{"member": "e⁻ + MoO → Mo⁺ + O + 2 e⁻", "note": "CCSD(T) is unsure, since its triples move it by 0.78 eV for this value.", "ωB97M-V": 12.08, "PBE0-D3(BJ)": 12.24, "r²SCAN-D4": 12.81, "B2GP-PLYP-D3(BJ)": 12.43, "CCSD(T)": 12.42}, {"member": "e⁻ + MoO(NMe2) → Mo(NMe2)⁺ + O + 2 e⁻", "note": "CCSD(T) is unsure, since its triples move it by 0.67 eV for this value.", "ωB97M-V": 12.69, "PBE0-D3(BJ)": 12.54, "r²SCAN-D4": 12.84, "B2GP-PLYP-D3(BJ)": 13.04, "CCSD(T)": 12.9}, {"member": "e⁻ + MoO(NMe2)2 → Mo(NMe2)2⁺ + O + 2 e⁻", "ωB97M-V": 12.56, "PBE0-D3(BJ)": 12.2, "r²SCAN-D4": 12.48, "B2GP-PLYP-D3(BJ)": 12.76}], "agreement": {"margin": 0.05, "all methods": {"on_each_member's_sign": {"agree": 3, "disagree": 0}, "on_each_pair's_order": {"agree": 1, "disagree": 1, "too_close_to_tell": 1}}, "PBE0-D3(BJ) against ωB97M-V": {"on_each_member's_sign": {"agree": 3, "disagree": 0}, "on_each_pair's_order": {"agree": 2, "disagree": 0, "too_close_to_tell": 1}, "mean_difference": -0.117, "mean_absolute_difference_as_percent_of_the_mean_size": 1.8, "mean_absolute_difference_in_changes_between_members_as_percent_of_their_mean_size": 85.2}, "r²SCAN-D4 against ωB97M-V": {"on_each_member's_sign": {"agree": 3, "disagree": 0}, "on_each_pair's_order": {"agree": 1, "disagree": 1, "too_close_to_tell": 1}, "mean_difference": 0.267, "mean_absolute_difference_as_percent_of_the_mean_size": 2.6, "mean_absolute_difference_in_changes_between_members_as_percent_of_their_mean_size": 132.8}, "B2GP-PLYP-D3(BJ) against ωB97M-V": {"on_each_member's_sign": {"agree": 3, "disagree": 0}, "on_each_pair's_order": {"agree": 3, "disagree": 0}, "mean_difference": 0.3, "mean_absolute_difference_as_percent_of_the_mean_size": 2.4, "mean_absolute_difference_in_changes_between_members_as_percent_of_their_mean_size": 24.6}, "CCSD(T) against ωB97M-V": {"on_each_member's_sign": {"agree": 2, "disagree": 0}, "on_each_pair's_order": {"agree": 1, "disagree": 0}, "mean_difference": 0.275, "mean_absolute_difference_as_percent_of_the_mean_size": 2.2, "mean_absolute_difference_in_changes_between_members_as_percent_of_their_mean_size": 21.3}}}, {"quantity": "the threshold at 0 K of dissociative attachment, with the electron on what remains, in eV", "methods_and_checks": ["A threshold is the least energy that an electron has to bring for the parts at rest, with no barrier or resonance calculated, and a negative one means that the step gives out energy. Single points in PySCF, in a triple-zeta basis with diffuse functions (quadruple zeta for CCSD(T)), on ωB97X-D3(BJ) structures, with a shared spin–orbit shift and, unless the value is vertical, zero-point energy. A member may never have been made. Each ion has the lowest form that any start reached. Other isomers weren't searched for, and may lie lower. Thresholds of attachment aren't checked against measurements."], "members": [{"member": "e⁻ + MoO → Mo⁻ + O", "ωB97M-V": 4.55, "PBE0-D3(BJ)": 4.7, "r²SCAN-D4": 5.01, "B2GP-PLYP-D3(BJ)": 4.89, "CCSD(T)": 4.63}, {"member": "e⁻ + MoO(NMe2) → Mo(NMe2)⁻ + O", "note": "In the reference determinant of B2GP-PLYP-D3(BJ), Mo(NMe2)⁻ is a mixture of spins (⟨S²⟩ is 6.49, against 6.00 for a pure quintet), which makes B2GP-PLYP-D3(BJ) less sure.", "ωB97M-V": 5.89, "PBE0-D3(BJ)": 6.04, "r²SCAN-D4": 6.38, "B2GP-PLYP-D3(BJ)": 6.39, "CCSD(T)": 6.13}, {"member": "e⁻ + MoO(NMe2)2 → Mo(NMe2)2⁻ + O", "note": "In the reference determinant of B2GP-PLYP-D3(BJ), Mo(NMe2)2⁻ is a mixture of spins (⟨S²⟩ is 4.14, against 3.75 for a pure quartet), which makes B2GP-PLYP-D3(BJ) less sure.", "ωB97M-V": 6.13, "PBE0-D3(BJ)": 6.11, "r²SCAN-D4": 6.53, "B2GP-PLYP-D3(BJ)": 6.68}], "agreement": {"margin": 0.05, "all methods": {"on_each_member's_sign": {"agree": 3, "disagree": 0}, "on_each_pair's_order": {"agree": 3, "disagree": 0}}, "PBE0-D3(BJ) against ωB97M-V": {"on_each_member's_sign": {"agree": 3, "disagree": 0}, "on_each_pair's_order": {"agree": 3, "disagree": 0}, "mean_difference": 0.0933, "mean_absolute_difference_as_percent_of_the_mean_size": 1.9, "mean_absolute_difference_in_changes_between_members_as_percent_of_their_mean_size": 10.8}, "r²SCAN-D4 against ωB97M-V": {"on_each_member's_sign": {"agree": 3, "disagree": 0}, "on_each_pair's_order": {"agree": 3, "disagree": 0}, "mean_difference": 0.45, "mean_absolute_difference_as_percent_of_the_mean_size": 8.1, "mean_absolute_difference_in_changes_between_members_as_percent_of_their_mean_size": 5.7}, "B2GP-PLYP-D3(BJ) against ωB97M-V": {"on_each_member's_sign": {"agree": 3, "disagree": 0}, "on_each_pair's_order": {"agree": 3, "disagree": 0}, "mean_difference": 0.463, "mean_absolute_difference_as_percent_of_the_mean_size": 8.4, "mean_absolute_difference_in_changes_between_members_as_percent_of_their_mean_size": 13.3}, "CCSD(T) against ωB97M-V": {"on_each_member's_sign": {"agree": 2, "disagree": 0}, "on_each_pair's_order": {"agree": 1, "disagree": 0}, "mean_difference": 0.16, "mean_absolute_difference_as_percent_of_the_mean_size": 3.1, "mean_absolute_difference_in_changes_between_members_as_percent_of_their_mean_size": 11.9}}}]}